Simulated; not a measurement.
{"formula": "C21H17NO", "space_group": "Pc", "property": "relaxed structure and formation energy", "method": {"name": "r²SCAN+rVV10", "program": "dft", "known_error": "On molecular and organic crystals with hydrogen in our tests, none with a Hubbard U, it put 14 formation energies 0.1 eV per atom below their measured enthalpies, and made volumes 5% too small, on average. Its competing phases and elements may have used any of our builds. Put on one zero, their energies agreed within 0.13 meV per atom in nine of ten, but about one magnetic run in fifty ended in another state."}, "notes": ["The hull is built from a list of measured and predicted phases of these elements, in the same method. Most of those were relaxed by a learned potential and then loosely by DFT, which in a few left the potential's cell as it was.", "The formation energy leaves out zero-point energy, which matters with so much hydrogen.", "The cohesive energy is relative to free atoms, and not to free molecules.", "An organic compound can lie far above the hull and still keep, since its bonds change only over high barriers.", "The groups are judged by their atoms' distances, and leave out bonds to metals.", "A label such as C1 counts that element's sites, in the structure's order.", "The formation energy is relative to graphite, H₂ molecules, O₂ molecules and N₂ molecules.", "Our list of phases has no other structure of this formula, so none was compared.", "In a crystal of molecules, the gap in r²SCAN+rVV10 was typically 35 to 45% narrower than by G₀W₀ in our tests."], "structure": {"cell": {"a": 15.314, "b": 6.773, "c": 7.166, "beta": 93.75}, "sites": [["C", "2a", 0, 0.107, 0], ["C", "2a", 0.025, 0.3906, 0.2009], ["C", "2a", 0.0874, 0.1109, 0.9577], ["C", "2a", 0.1119, 0.3946, 0.157], ["C", "2a", 0.1433, 0.2554, 0.0351], ["C", "2a", 0.2702, 0.2469, 0.5298], ["C", "2a", 0.3039, 0.1283, 0.676], ["C", "2a", 0.3265, 0.3665, 0.435], ["C", "2a", 0.3929, 0.1293, 0.7282], ["C", "2a", 0.4155, 0.3668, 0.4862], ["C", "2a", 0.4502, 0.2481, 0.633], ["C", "2a", 0.5453, 0.2489, 0.6821], ["C", "2a", 0.579, 0.2326, 0.8682], ["C", "2a", 0.6037, 0.268, 0.5401], ["C", "2a", 0.6689, 0.2384, 0.9078], ["C", "2a", 0.6935, 0.2709, 0.5797], ["C", "2a", 0.7192, 0.2309, 0.0934], ["C", "2a", 0.7254, 0.2564, 0.7649], ["C", "2a", 0.8188, 0.2506, 0.8389], ["C", "2a", 0.876, 0.2463, 0.1759], ["C", "2a", 0.9682, 0.2487, 0.1197], ["H", "2a", 0.0008, 0.4973, 0.2978], ["H", "2a", 0.111, 0.0006, 0.8636], ["H", "2a", 0.155, 0.5072, 0.2184], ["H", "2a", 0.2115, 0.2591, 0.0018], ["H", "2a", 0.2007, 0.2458, 0.4898], ["H", "2a", 0.2609, 0.0322, 0.7489], ["H", "2a", 0.3017, 0.4602, 0.3207], ["H", "2a", 0.4181, 0.0335, 0.8405], ["H", "2a", 0.4585, 0.4618, 0.4124], ["H", "2a", 0.5348, 0.2189, 0.9801], ["H", "2a", 0.5778, 0.2763, 0.3957], ["H", "2a", 0.705, 0.1004, 0.176], ["H", "2a", 0.7072, 0.3614, 0.1784], ["H", "2a", 0.7389, 0.2808, 0.4701], ["H", "2a", 0.8543, 0.3858, 0.8092], ["H", "2a", 0.8531, 0.1259, 0.7809], ["H", "2a", 0.9574, -0.01, 0.9446], ["O", "2a", 0.8609, 0.2592, 0.3434], ["N", "2a", 0.8107, 0.2291, 0.0418]], "relaxed_in": "r²SCAN+rVV10", "before_relaxation": {"source": "a measured one from the Crystallography Open Database", "space_group": "Pc", "cell": {"a": 15.556, "b": 7.018, "c": 7.331, "beta": 94.22}, "sites": [["C", "2a", 0, 0.108, 0], ["C", "2a", 0.0232, 0.3868, 0.1831], ["C", "2a", 0.0863, 0.1101, 0.9597], ["C", "2a", 0.109, 0.3888, 0.1413], ["C", "2a", 0.1406, 0.2506, 0.031], ["C", "2a", 0.2798, 0.2447, 0.5259], ["C", "2a", 0.3128, 0.1279, 0.6654], ["C", "2a", 0.332, 0.3634, 0.4405], ["C", "2a", 0.4016, 0.1288, 0.7132], ["C", "2a", 0.42, 0.3657, 0.4869], ["C", "2a", 0.4558, 0.2476, 0.6247], ["C", "2a", 0.5511, 0.249, 0.6729], ["C", "2a", 0.5841, 0.2338, 0.8553], ["C", "2a", 0.6084, 0.2681, 0.5366], ["C", "2a", 0.673, 0.2392, 0.8958], ["C", "2a", 0.6967, 0.2718, 0.5754], ["C", "2a", 0.7224, 0.2309, 0.0781], ["C", "2a", 0.7288, 0.2588, 0.756], ["C", "2a", 0.8208, 0.2557, 0.8322], ["C", "2a", 0.8762, 0.2446, 0.1639], ["C", "2a", 0.9678, 0.2457, 0.1089], ["H", "2a", 0.0028, 0.4789, 0.2602], ["H", "2a", 0.1071, 0.0166, 0.8846], ["H", "2a", 0.1454, 0.4848, 0.1884], ["H", "2a", 0.1982, 0.2522, 0.005], ["H", "2a", 0.2211, 0.2416, 0.4905], ["H", "2a", 0.2765, 0.0494, 0.727], ["H", "2a", 0.3087, 0.4446, 0.3495], ["H", "2a", 0.4243, 0.0486, 0.8055], ["H", "2a", 0.4553, 0.4468, 0.4256], ["H", "2a", 0.547, 0.2203, 0.9484], ["H", "2a", 0.5866, 0.2788, 0.4156], ["H", "2a", 0.7094, 0.1154, 0.1434], ["H", "2a", 0.71, 0.3404, 0.1525], ["H", "2a", 0.7337, 0.2827, 0.482], ["H", "2a", 0.8499, 0.3739, 0.8063], ["H", "2a", 0.852, 0.1501, 0.7828], ["H", "2a", 0.9638, 0.0119, 0.9524], ["O", "2a", 0.8624, 0.2519, 0.3243], ["N", "2a", 0.8132, 0.2324, 0.0298]]}}, "values": {"formation_energy_eV_per_atom": -0.051, "energy_above_hull_meV_per_atom": 163, "cohesive_energy_eV_per_atom": 5.28, "band_gap_eV": 3.45, "gap_is_direct": false, "least_direct_gap_eV": 3.49, "density_g_per_cm3": 1.34, "volume_Å3_per_atom": 9.27, "magnetic_order": "none", "covalent_groups_of_non_metals_per_formula_unit": {"C21H17NO": 1}, "dimensions_of_bonding": 0, "is_polar": true, "nearest_neighbours_Å": {"C–H": 1.08, "C–O": 1.24, "C–N": 1.35, "C–C": 1.39}, "neighbours": {"C1, C2, C3, C4, C5, C6, C7, C8, C9, C10, C13, C14 and C16": "1 H at 1.08 to 1.09 Å and 2 C at 1.39 to 1.40 Å (C–C–C 119 to 122°)", "C11, C12, C15, C18 and C21": "3 C at 1.39 to 1.49 Å", "C17 and C19": "2 H at 1.09 to 1.10 Å (108° apart), 1 N at 1.47 Å and 1 C at 1.49 Å (N–C–C 102 to 103°)", "C20": "1 O at 1.24 Å, 1 N at 1.35 Å and 1 C at 1.49 Å", "H1, H2, H3, H4, H5, H6, H7, H8, H9, H10, H11, H12, H13, H14, H15, H16 and H17": "1 C at 1.08 to 1.10 Å", "O": "1 C at 1.24 Å", "N": "3 C (1 at 1.35 and 2 at 1.47 Å)"}, "lowest_mixture_of_other_formulas": [{"formula": "C", "share_of_atoms": 0.45}, {"formula": "CH4", "space_group": "I-43m", "share_of_atoms": 0.375, "formation_energy_eV_per_atom": -0.258, "structure_is_from": "the Materials Project"}, {"formula": "NH3·H2O", "space_group": "Pbca", "share_of_atoms": 0.175, "formation_energy_eV_per_atom": -0.675}], "energy_above_that_mixture_meV_per_atom": 163}, "measured": ["Measured at 294 K: a = 15.556 Å, b = 7.018 Å, c = 7.331 Å and β = 94.22° (Xu et al., RSC Advances, 2018; COD 7230059). The relaxed volume is 7.1% smaller. In the measured cell, the relaxed fractional coordinates put every atom but H within 0.12 Å of its measured place, and every H within 0.30 Å. A measured place of H is often rough, above all where it was found with X-rays, which hardly see H and put it too near the atom that it is bonded to. One C atom's nearest O in the measured crystal lies at 1.21 Å, and in the relaxed one those two lie 1.24 Å apart. Either the calculation or the measurement may be at fault, since published coordinates are often much less sure than the cell."], "notes_on_the_results": {"notes": ["DFT reaches this structure both by itself and after a learned potential has taken the relaxation's first steps. No distortion of lower symmetry was looked for, except any that an order of spins or orbitals brings, so the crystal may be unstable against one.", "Its volume ends 7% smaller than in the measured structure from which it began. The calculation leaves out thermal and zero-point expansion.", "The strongest bonds, judged by their lengths, form separate C₂₁H₁₇ON groups, and the shortest contact between those is H–O at 2.13 Å. Between atoms other than H it is C–O at 3.16 Å.", "No moments survive from a start with parallel spins.", "The band gap is indirect, from Γ to a point near k = (0.29, 0.5, 0.38). The least direct gap lies at the zone-boundary point k = (0.5, 0, 0). Here k is in the reciprocal axes of the conventional cell."]}, "run_times": {"relaxation_and_ground_state": ["The learned potential PET-MAD, first guess at the structure, which DFT may not use (80 atoms): 53 s on 4 vCPUs (AMD EPYC).", "r²SCAN+rVV10 single point, 2 runs (80 atoms, spin-polarised): 14 s (18 k-points) and 28 s (12 k-points) on 16 vCPUs.", "r²SCAN+rVV10 relaxation, 3 runs (80 atoms): from 14 s (8 k-points, 10 steps) to 49 s (12 k-points, 12 steps) on 16 vCPUs, summing to 82 s.", "r²SCAN+rVV10 single point with band energies, 2 runs (80 atoms, 18 k-points): 27 s (bands at 60 k-points) and 55 s (bands at 38 k-points) on 16 vCPUs.", "Together these used 58 vCPU-minutes."]}}